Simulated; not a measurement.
{"formula": "HfAs", "space_group": "P6_3/mmc", "property": "relaxed structure and formation energy", "method": {"name": "r²SCAN", "program": "dft", "known_error": "On compounds other than oxides and halides in our tests, it missed measured formation enthalpies by 0.06 eV per atom and volumes by 1.6% on average. Its competing phases and elements may have used any of our builds. Put on one zero, their energies agreed within 0.13 meV per atom in nine of ten, but about one magnetic run in fifty ended in another state."}, "notes": ["A learned potential took the relaxation's first steps, and DFT finished it. No distortion of lower symmetry was looked for, except any that an order of spins or orbitals brings, so the crystal may be unstable against one.", "The values with spin–orbit coupling rest on a further run, with no atom moved. All the others leave it out.", "The hull is built from a list of measured and predicted phases of these elements, in the same method. Most of those were relaxed by a learned potential and then loosely by DFT, which in a few left the potential's cell as it was.", "In our tests the cohesive energies of 22 transition metals missed by 0.4 eV per atom on average, and a compound carries its elements' errors in proportion.", "The states at the Fermi level are averaged over about 0.1 eV.", "A label such as As1 counts that element's sites, in the structure's order.", "The formation energy is relative to hcp Hf and black As (not its usual form).", "The relaxed crystal is itself among the listed phases, one from the Materials Project."], "structure": {"cell": {"a": 3.793, "c": 12.684}, "sites": [["Hf", "4f", "1/3", "2/3", 0.6172], ["As", "2a", 0, 0, 0], ["As", "2c", "1/3", "2/3", 0.25]], "relaxed_in": "r²SCAN", "before_relaxation": {"source": "a calculated one from the Materials Project", "space_group": "P6_3/mmc", "cell": {"a": 3.787, "c": 12.682}, "sites": [["Hf", "4f", "1/3", "2/3", 0.6169], ["As", "2a", 0, 0, 0], ["As", "2c", "1/3", "2/3", 0.25]]}}, "values": {"formation_energy_eV_per_atom": -1.151, "energy_above_hull_meV_per_atom": 0, "cohesive_energy_eV_per_atom": 5.77, "band_gap_eV": 0.0, "states_at_fermi_level_per_eV_per_atom": 0.29, "unenhanced_sommerfeld_coefficient_mJ_per_K2_per_mol_of_atoms": 0.68, "density_g_per_cm3": 10.65, "volume_Å3_per_atom": 19.76, "magnetic_order": "none", "formation_energy_with_spin_orbit_eV_per_atom": -1.152, "band_gap_with_spin_orbit_eV": 0.0, "states_at_fermi_level_with_spin_orbit_per_eV_per_atom": 0.27, "dimensions_of_bonding": 3, "is_polar": false, "nearest_neighbours_Å": {"Hf–As": 2.65}, "neighbours": {"Hf": "6 As (3 at 2.65 and 3 at 2.76 Å) and 10 Hf (1 at 3.37, 3 at 3.69 and 6 at 3.79 Å) [HfAs₆ octahedron]", "As1": "6 Hf at 2.65 Å", "As2": "6 Hf at 2.76 Å"}, "lowest_mixture_of_other_formulas": [{"formula": "Hf3As2", "space_group": "Pnma", "share_of_atoms": 0.588, "formation_energy_eV_per_atom": -1.02, "structure_is_from": "the Materials Project"}, {"formula": "Hf5As9", "space_group": "P4/n", "share_of_atoms": 0.412, "formation_energy_eV_per_atom": -0.871, "structure_is_by_analogy": true}], "energy_above_that_mixture_meV_per_atom": -192}, "notes_on_the_results": {"notes": ["Through its 6 As, Hf shares a face with 1 Hf, edges with 9 Hf, and corners with 9 Hf (Hf–As–Hf 133 to 180°).", "Only estimates put some other structures of this formula higher, so one may still be lower. They rest partly on a stored DFT result in the DFT code's r²SCAN+rVV10, shifted by a fit to the scale of the DFT code's r²SCAN, and partly on a structure that a learned potential relaxed, and DFT didn't. Of those with another symmetry than this one, the nearest is in space group Cmcm, and is estimated to lie about 100 meV per atom higher.", "No lower state came from starting with parallel spins.", "Its electrons could fill whole bands, but these overlap the next by at least 0.99 eV."]}, "run_times": {"relaxation_and_ground_state": ["r²SCAN single point, 5 runs (8 atoms): from 9 s (243 k-points, light settings) to 17 s (676 k-points) on 4 vCPUs (AMD EPYC), summing to 61 s.", "r²SCAN relaxation (8 atoms, 300 k-points, 4 steps): 15 s on 4 vCPUs (AMD EPYC).", "r²SCAN single point with band energies (8 atoms, 363 k-points, bands at 152 k-points): 23 s on 4 vCPUs (AMD EPYC).", "r²SCAN single point with density of states (8 atoms, 192 k-points, 1,536-point k-mesh for the density of states): 20 s on 4 vCPUs (AMD EPYC).", "r²SCAN+SOC single point with density of states (8 atoms, 192 k-points, 1,536-point k-mesh for the density of states): 26 s on 16 vCPUs (AMD EPYC).", "Together these used 15 vCPU-minutes."]}}